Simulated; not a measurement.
{"formula": "Sn2P2S6", "space_group": "Pc", "property": "band gap", "method": {"name": "HSE06, without phonons or spin–orbit coupling, but for the values that name the coupling", "program": "dft", "known_error": "In our tests on 150 semiconductors to which it gave 1 to 4 eV, HSE06 missed the measured gap by 0.3 eV on average, and was up to about 1 eV too narrow in ionic ones."}, "notes": ["HSE06's band edges were sought on its k-mesh, at points where the ground state's bands lie at or near their edges, and where its own levels pointed to a narrower gap. So a place that symmetry doesn't fix is usually taken from those bands, and is only rough.", "The change that spin–orbit coupling makes to the gap is from HSE06 made self-consistent with it.", "Coordinates of k are in the reciprocal axes of the conventional cell."], "caution": "The crystal's structure or ground state is in some doubt; see the notes after the results.", "structure": {"cell": {"a": 6.601, "b": 7.577, "c": 11.885, "beta": 123.88}, "sites": [["Sn", "2a", 0, 0.1042, 0], ["Sn", "2a", 0.4599, 0.3623, 0.5175], ["P", "2a", 0.08, 0.3628, 0.6414], ["P", "2a", 0.3289, 0.1435, 0.7708], ["S", "2a", 0.101, 0.0527, 0.2494], ["S", "2a", 0.3121, 0.4507, 0.1524], ["S", "2a", 0.4889, 0.0681, 0.6723], ["S", "2a", 0.5569, 0.2309, 0.9612], ["S", "2a", 0.8575, 0.2513, 0.4562], ["S", "2a", 0.905, 0.4525, 0.726]], "relaxed_in": "r²SCAN", "starting_structure": "a measured one from the Crystallography Open Database"}, "values": {"band_gap_eV": 2.82, "gap_type": "indirect", "valence_top_at": "near k = (0.06, 0.29, −0.07)", "conduction_bottom_at": "near k = (0.5, 0.21, −1)", "least_direct_gap_eV": 2.9, "least_direct_gap_at": "zone-boundary point k = (0.5, 0, −1)", "band_gap_with_spin_orbit_eV": 2.78, "least_direct_gap_with_spin_orbit_eV": 2.87}, "ground_state": {"method": "r²SCAN", "program": "dft", "energy_above_hull_meV_per_atom": 0, "band_gap_eV": 2.38, "band_gap_with_spin_orbit_eV": 2.34, "magnetic_order": "none"}, "notes_on_the_results": {"notes": ["The remaining notes are on the crystal's structure and ground state.", "Its volume ends 8% larger than in the measured structure from which it began, which is beyond the usual error."]}, "run_times": {"this_property": ["HSE06 single point with band energies (20 atoms, 24 k-points, bands at 6 k-points): 40 s on 32 vCPUs (AMD EPYC).", "HSE06 single point with band energies (20 atoms, 8 k-points, bands at 3 k-points): 34 s on 16 vCPUs (AMD EPYC).", "HSE06+SOC single point with band energies (20 atoms, 8 k-points, bands at 3 k-points): 2.6 min on 32 vCPUs (AMD EPYC).", "Together these used 1.9 vCPU-hours."]}}